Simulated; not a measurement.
{"title": "Co-reactant's ligand exchange, on β-Si₃N₄(0001) with 6.0 NH₂ and 6.0 NH per nm²: first ZrCl₄ binds at N–H and loses Cl as HCl; then NH₃ replaces the grafted group's Cl with NH₂, releasing HCl (twice); and in this step NH₃ replaces the grafted group's Cl with NH₂, releasing HCl", "sort": "co-reactant's ligand exchange", "process": "Steps of this sort occur in a co-reactant's half-cycle of atomic layer deposition. These molecules and this surface are one of many combinations that were calculated for comparison, and need not be a working process.", "equation": "N–ZrCl(NH₂)₂* + NH₃ → N–Zr(NH₂)₃* + HCl", "notation": "A star marks what is bound to the surface. The atoms before a grafted atom count the surface's hydrogens that its ligands have taken, and it may be bonded to more.", "surface": "β-Si₃N₄(0001) with 6.0 NH₂ and 6.0 NH per nm², carrying the product of N–H* + ZrCl₄ → N–ZrCl₃* + HCl, and then of N–ZrCl₃* + NH₃ → N–ZrCl₂(NH₂)* + HCl, and then of N–ZrCl₂(NH₂)* + NH₃ → N–ZrCl(NH₂)₂* + HCl. Its Zr atom is bonded to one N and three NH₂ of the face's own", "molecules": ["ZrCl₄, zirconium tetrachloride", "NH₃, ammonia", "HCl, hydrogen chloride"], "series": [{"series": "on β-Si₃N₄(0001) with 6.0 NH₂ and 6.0 NH per nm²: first MCl₄ binds at N–H and loses Cl as HCl; then NH₃ replaces the grafted group's Cl with NH₂, releasing HCl (twice); and in this step NH₃ replaces the grafted group's Cl with NH₂, releasing HCl", "what_changes": "the central atom M", "here": "Zr"}, {"series": "on β-Si₃N₄(0001) with 6.0 NH₂ and 6.0 NH per nm²: first ZrL₄ binds at N–H and loses L as HL; then NH₃ replaces the grafted group's L with NH₂, releasing HL (twice); and in this step NH₃ replaces the grafted group's L with NH₂, releasing HL", "what_changes": "the ligand L", "here": "Cl"}, {"series": "on β-Si₃N₄(0001) with 6.0 NH₂ and 6.0 NH per nm²: NH₃ replaces one Cl of grafted ZrCl₄ after another", "what_changes": "the number of ligands already replaced", "here": 2}], "method": {"slab": "The slab was cut from the bulk crystal, with five atomic planes. Its lowest layers are held at the bulk's places, and their cut bonds are capped with H. Its top was annealed with the learned potential PET-MAD-S 1.6, and r²SCAN+rVV10 then chose among several forms. The cell has r²SCAN+rVV10's own lattice constants. The crystal's own narrow channels run straight through the slab, to its held back. For this record DFT relaxed all but the 60 held atoms of the slab's 166 (ZrSi₄₅N₇₁H₄₈Cl), in a periodic cell of 13.16 by 13.16 Å at 120° (1.50 nm²) that is 25 Å high. Any DFT that went into making the slab beforehand, as for its lattice constants, was done in our DFT code, another plane-wave PAW code.", "dft": "Plane-wave PAW DFT in VASP 6.6.1, with a cutoff of 500 eV, the Γ point alone, Gaussian smearing of 0.01 eV and a dipole correction. Each gas is one molecule in a box, at the same cutoff. The PAW datasets are VASP's Cl_h, H_GW, N_GW_new, Si and Zr_sv_GW, whose projectors are applied in real space on slabs. Structures were converged on r²SCAN+rVV10's own forces, to 0.03 eV/Å unless a doubt says otherwise, by our optimiser, in which a learned potential only chooses the next point. Each energy is then a single point from a fresh start, with its total moment held at a whole number. Where a closed shell on a slab had orbitals that polarise easily, or a narrow gap, a start with opposed moments was tried too, and a triplet if that won, if the gap was narrow or, in r²SCAN+rVV10, if one atom had filled and empty levels close together. A molecule with a small gap was tried at other total moments. Other methods began from r²SCAN+rVV10's moments, and on a slab kept an open shell's total. The lowest state is given, and that search can miss a lower one. The values in HSE06-D3(BJ), rev-vdW-DF2 and RPBE are such single points on r²SCAN+rVV10's structures, and not those methods' own minima or saddles. RPBE has no dispersion term, so can put a state that dispersion binds, as it does a large adsorbed molecule, far too high. Short launches in RPBE start each run, seed its spins, and print the charges of r²SCAN+rVV10's orbitals, which they then hold still. Their energies and forces, of which VASP can warn, aren't used.", "search": "Paths were searched with the potential PET-MAD (PET-MAD-S 1.6, learned from r²SCAN without spin), with D3(BJ) added. From 4 choices of reacting atoms it relaxed 224 poses with the bonds half made, tried to climb from 33 of them to saddles, and drove the bonds from 20 other starts, and found 41 paths, repeats included. The choices were of these sorts: at the grafted Zr, with the molecule's hydrogen going straight to the Cl; at the grafted Zr, with the proton brought to an NH₂ bonded to one Zr; at the grafted Zr, with the proton brought to an NH bonded to two Si. A second learned potential made 172 further searches for saddles and relaxed 200 poses of the adsorbed gas. The path that is given began as the second potential's proposal. 5 of the lowest paths were then tried in DFT. The record gives one that runs downhill from the gas if there is one, and otherwise the lowest, preferring those without side reactions. Each saddle has a negative curvature in DFT, and was followed down on both sides. A lower path, or another reaction altogether, may exist. Any barrier between the gas and the path's start wasn't searched for in DFT.", "zero_point_terms": "They are harmonic, from the vibrations of 9 atoms at and around the reacting bonds, with all the others held. Each is for r²SCAN+rVV10's own states, and needn't suit a method whose value is between others. DFT's are from central differences of 0.03 Å, which soften the turning of an X–H, so that a free H₂'s or HF's reads up to about 200i cm⁻¹. "}, "known_errors": ["This sort of step missed our check against measurements. Against 4 measured apparent activation energies, of silanes with silica's OH and of water with Al–CH₃, with zero-point terms added, r²SCAN+rVV10 was off by 0.27 eV on average (31% of their mean size), and too low in 2. On the same structures the error was 0.26 eV (30%) in HSE06-D3(BJ), 0.28 eV (33%) in rev-vdW-DF2, 0.48 eV (56%) in RPBE. Of 5 differences over 0.3 eV between those cases, r²SCAN+rVV10 had the right sign in 3, and was off by 0.45 eV (55%) on average. One reference was measured in supercritical CO₂, and one is our slope through two measured rates. No barrier of a metal precursor, or on a nitride, was checked. As a rough test of energies, one molecule's ligand exchanges in r²SCAN+rVV10 released this share of a whole cycle's measured heat, which includes the film's condensation: 72% for Al₂O₃. These checks, and any counts of repeated searches, are from calculations in our DFT code, another code. On our DFT code's structures for 81 cases, VASP's barriers and energies differed from that code's by a mean 0.016 eV in r²SCAN+rVV10 (1.4% of their mean size), by 0.009 eV or less in HSE06-D3(BJ) and RPBE (under 1%), and by 0.031 eV in rev-vdW-DF2 (3%). In the 38 quickest of 64 cases that were repeated whole, r²SCAN+rVV10's values differed by a median 0.013 eV (1%). But three of those searches ended with another path or site, and had values up to fourfold, or 1.5 eV, apart.", "In 97 random steps of this kind, searched with one potential, a second search with twice the tries found a path more than 0.1 eV lower, or one with no barrier, in 16, where barriers averaged 0.9 eV. Three slower ones hadn't ended, and neither search can find a mechanism that wasn't among its routes.", "In our DFT code, a finer k-mesh moved barriers and reaction energies by under 0.01 eV on average (under 1%), and by 0.17 eV at most.", "Energies are electronic ones, extrapolated to no smearing, with no zero-point, thermal or entropy terms and no spin–orbit coupling. They hold for this slab and coverage, and the slab's size wasn't varied for this case."], "reacting_bonds": {"site_and_mechanism": "at the grafted Zr, with the proton brought to an NH₂ bonded to one Zr (as the search began, since a pair that it drew together doesn't meet on the path)", "bonds_to_form": ["Zr159–N167"], "bonds_to_break": ["N167–H168", "Zr159–Cl160"], "pairs_that_the_search_drew_together": ["H168–Cl160", "H168–N164"]}, "outcome": "Two saddles were found on the path. The path's largest rise is from the path's start to the products apart.", "values": [{"quantity": "barrier", "definition": "The energy of saddle 1 less that of the path's start. The barrier leaves out saddle 2, since intermediate 1 already has the bonding of the path's end, but for which of some like atoms is which.", "eV": {"r²SCAN+rVV10": 0.76, "HSE06-D3(BJ)": 0.84, "rev-vdW-DF2": 0.77, "RPBE": 0.97}, "agreement": "The slab's 3 methods with dispersion span 0.08 eV, or 11% of r²SCAN+rVV10's value.", "zero_point_term_to_add_eV": {"r²SCAN+rVV10": 0.01}}, {"quantity": "saddle's energy from the gas", "definition": "The energy of saddle 1 less that of the reactants apart. It's negative where the saddle lies below the gas's level.", "eV": {"r²SCAN+rVV10": 0.27, "HSE06-D3(BJ)": 0.35, "rev-vdW-DF2": 0.31, "RPBE": 0.78}, "agreement": "The slab's 3 methods with dispersion agree on the sign, and span 0.08 eV, or 30% of r²SCAN+rVV10's value. RPBE, without dispersion, has the same sign as r²SCAN+rVV10.", "zero_point_term_to_add_eV": {"r²SCAN+rVV10": 0.08}}, {"quantity": "reverse barrier, out of an earlier well", "definition": "The energy of saddle 1 less that of intermediate 1. It's the largest such rise on the way back from the path's end. Intermediate 1 comes before the step's own change is complete, and from the path's end back to it the largest rise is only 0.41 eV in r²SCAN+rVV10.", "eV": {"r²SCAN+rVV10": 0.74, "HSE06-D3(BJ)": 0.82, "rev-vdW-DF2": 0.75, "RPBE": 0.82}, "agreement": "The slab's 3 methods with dispersion span 0.08 eV, or 11% of r²SCAN+rVV10's value.", "zero_point_term_to_add_eV": {"r²SCAN+rVV10": -0.02}}, {"quantity": "largest rise", "definition": "Each method's own largest rise from one state to a later one, between the reactants and the products, among the states that it calculated, but for saddle 2. In r²SCAN+rVV10 it's from the path's start to the products apart.", "eV": {"r²SCAN+rVV10": 2.2, "HSE06-D3(BJ)": 2.23, "rev-vdW-DF2": 2.09, "RPBE": 1.77}, "agreement": "The slab's 3 methods with dispersion span 0.14 eV, or 6% of r²SCAN+rVV10's value.", "zero_point_term_to_add_eV": {"r²SCAN+rVV10": -0.18}}, {"quantity": "adsorption energy", "definition": "The energy of the path's start less that of the reactants apart. It's negative where the gas binds, before it reacts. Only places near the reacting sites were searched.", "eV": {"r²SCAN+rVV10": -0.49, "HSE06-D3(BJ)": -0.49, "rev-vdW-DF2": -0.46, "RPBE": -0.19}, "agreement": "The slab's 3 methods with dispersion agree on the sign, and span 0.03 eV, or 6% of r²SCAN+rVV10's value. RPBE, without dispersion, has the same sign as r²SCAN+rVV10.", "zero_point_term_to_add_eV": {"r²SCAN+rVV10": 0.07}}, {"quantity": "reaction energy", "definition": "The energy of the products apart less that of the reactants apart. It's negative where the step releases energy. The surface after was relaxed from this path's end, and may not be in its lowest form.", "eV": {"r²SCAN+rVV10": 1.71, "HSE06-D3(BJ)": 1.74, "rev-vdW-DF2": 1.63, "RPBE": 1.58}, "agreement": "The slab's 3 methods with dispersion agree on the sign, and span 0.11 eV, or 6% of r²SCAN+rVV10's value. RPBE, without dispersion, has the same sign as r²SCAN+rVV10.", "zero_point_term_to_add_eV": {"r²SCAN+rVV10": -0.11}}, {"quantity": "reaction energy to the lowest product found", "definition": "The same equation's energy, to the lowest product of a separate search over sites and conformers, which a learned potential proposed and DFT relaxed. No path to that product was calculated. This case's series take this value. Its route or site, before it relaxed: at the grafted Zr, with the proton brought to an NH₂ bonded to one Zr. In it Zr159 is bonded to N161, N167, N164, N97, N151 and N143; N164 is bonded to H165, H166 and Zr159; N167 is bonded to H170, H169 and Zr159.", "eV": {"r²SCAN+rVV10": 1.63, "HSE06-D3(BJ)": 1.68, "rev-vdW-DF2": 1.56, "RPBE": 1.55}, "agreement": "The slab's 3 methods with dispersion agree on the sign, and span 0.12 eV, or 7% of r²SCAN+rVV10's value. RPBE, without dispersion, has the same sign as r²SCAN+rVV10."}, {"quantity": "reaction energy before anything leaves", "definition": "The energy of the path's end less that of the reactants apart. At the path's end the acid is a salt, with its proton on N164, 4.0 Å from the halide.", "eV": {"r²SCAN+rVV10": -0.2, "HSE06-D3(BJ)": -0.21, "rev-vdW-DF2": -0.18, "RPBE": 0.22}, "agreement": "The slab's 3 methods with dispersion agree on the sign, and span 0.03 eV, or 15% of r²SCAN+rVV10's value. RPBE, without dispersion, has the opposite sign to r²SCAN+rVV10.", "zero_point_term_to_add_eV": {"r²SCAN+rVV10": 0.11}}, {"quantity": "desorption energy of what leaves", "definition": "The energy of the products apart less that of the path's end. It includes the surface's relaxation afterwards, and no barrier to it was searched for. At the path's end the acid is a salt, with its proton on N164, 4.0 Å from the halide.", "eV": {"HSE06-D3(BJ)": 1.94, "rev-vdW-DF2": 1.81, "RPBE": 1.36}, "zero_point_term_to_add_eV": {"r²SCAN+rVV10": -0.23}}], "rate_constants": {"about": "log₁₀ of rates in s⁻¹ over one saddle at one site, by harmonic transition-state theory. Each takes its method's energies, and r²SCAN+rVV10's quantum vibrations of the atoms that the zero-point terms cover, with those under 50 cm⁻¹ raised to that. The spread is that of the methods with dispersion. It isn't the whole error, since tunnelling, other paths, anharmonic motion and the other atoms' entropy are left out. None is given where a barrier is too low for the theory, or from a molecule that the method binds by under 3kT. They haven't been checked against measurements, and aren't rates of growth or etching.", "tables": [{"of": "From the gas over saddle 1. It's for a free site and an ideal gas at 1 Torr, and holds while adsorbed molecules mostly desorb again. None is given where they would mostly fill the site. The products lie above this saddle, so the whole step can be far slower.", "rates": [{"celsius": 100, "log10_per_second": {"r²SCAN+rVV10": -2.1, "HSE06-D3(BJ)": -3.2, "rev-vdW-DF2": -2.7, "RPBE": -9.1}, "spread_in_decades": 1.1}, {"celsius": 200, "log10_per_second": {"r²SCAN+rVV10": -1.1, "HSE06-D3(BJ)": -2.0, "rev-vdW-DF2": -1.6, "RPBE": -6.6}, "spread_in_decades": 0.9}, {"celsius": 300, "log10_per_second": {"r²SCAN+rVV10": -0.4, "HSE06-D3(BJ)": -1.2, "rev-vdW-DF2": -0.8, "RPBE": -5.0}, "spread_in_decades": 0.8}, {"celsius": 400, "log10_per_second": {"r²SCAN+rVV10": 0.1, "HSE06-D3(BJ)": -0.6, "rev-vdW-DF2": -0.3, "RPBE": -3.8}, "spread_in_decades": 0.7}]}, {"of": "From the path's start over saddle 1. The molecule can desorb instead, so this doesn't rank gases by how readily they react. The products lie above this saddle, so the whole step can be far slower.", "rates": [{"celsius": 100, "log10_per_second": {"r²SCAN+rVV10": 1.6, "HSE06-D3(BJ)": 0.4, "rev-vdW-DF2": 1.4, "RPBE": -1.4}, "spread_in_decades": 1.2}, {"celsius": 200, "log10_per_second": {"r²SCAN+rVV10": 3.7, "HSE06-D3(BJ)": 2.8, "rev-vdW-DF2": 3.6, "RPBE": null}, "spread_in_decades": 0.9}, {"celsius": 300, "log10_per_second": {"r²SCAN+rVV10": 5.2, "HSE06-D3(BJ)": 4.4, "rev-vdW-DF2": 5.0, "RPBE": null}, "spread_in_decades": 0.8}, {"celsius": 400, "log10_per_second": {"r²SCAN+rVV10": 6.2, "HSE06-D3(BJ)": 5.5, "rev-vdW-DF2": 6.0, "RPBE": null}, "spread_in_decades": 0.7}]}, {"of": "Backwards from intermediate 1 over saddle 1.", "rates": [{"celsius": 100, "log10_per_second": {"r²SCAN+rVV10": 3.0, "HSE06-D3(BJ)": 1.9, "rev-vdW-DF2": 2.8, "RPBE": 1.9}, "spread_in_decades": 1.1}, {"celsius": 200, "log10_per_second": {"r²SCAN+rVV10": 5.1, "HSE06-D3(BJ)": 4.2, "rev-vdW-DF2": 5.0, "RPBE": 4.2}, "spread_in_decades": 0.9}, {"celsius": 300, "log10_per_second": {"r²SCAN+rVV10": 6.5, "HSE06-D3(BJ)": 5.8, "rev-vdW-DF2": 6.4, "RPBE": 5.7}, "spread_in_decades": 0.7}, {"celsius": 400, "log10_per_second": {"r²SCAN+rVV10": 7.5, "HSE06-D3(BJ)": 6.8, "rev-vdW-DF2": 7.3, "RPBE": 6.8}, "spread_in_decades": 0.7}]}]}, "notes": ["Where two minima follow each other on the path, the saddle between them wasn't located. They can differ in conformation or in bonding.", "HSE06-D3(BJ)'s exact exchange is on VASP's coarser grid (PRECFOCK = Fast). "], "states": {"about": "All of these are r²SCAN+rVV10's, unless a key names another method. An atom's number is its place in the cell, and a bonded neighbour is any atom within about 1.3 times the sum of the covalent radii, which at a saddle can be a mere contact. Energies count from the surface before the step, with any arriving gas far away. An imaginary wavenumber is from DFT's curvature along a direction that the optimiser's model gave, so its size is roughly a lower limit. Stiff vibrations are the harmonic ones above 1300 cm⁻¹, of the atoms around the reacting bonds alone. A slab's gap and edges are those of the whole thin slab at its k-points, surface states and underside included, so they aren't the material's own. Where a molecule has no bound empty level, its LUMO is a state of its box. The dipole is the whole cell's, and is positive where its positive end is on top. Bader's charges are from VASP's smooth valence density, in basins that critic2 found, and in tests lay up to 0.23 e from those of our DFT code (about 6% of Si's, and 10% of H's). ", "in_order": [{"state": "the surface before the step", "is": "a minimum", "lengths_Å": {"Zr159–Cl160": 2.59}, "stiff_vibrations_per_cm": [1531, 3484, 3580], "bonded_neighbours_Å": {"Zr159": "N164 2.09, N161 2.16, N97 2.16, N143 2.34, N133 2.58, N151 2.61, Cl160 2.59", "Cl160": "Zr159 2.59", "N164": "H165 1.01, H166 1.01, Zr159 2.09"}, "bader_charges_e": {"Zr159": 2.49, "Cl160": -0.76, "N164": -1.42}, "gap_eV": {"r²SCAN+rVV10": 3.96, "HSE06-D3(BJ)": 4.57}, "band_edges_from_the_vacuum_eV": {"r²SCAN+rVV10": {"highest_filled": -5.23, "lowest_empty": -1.28}, "HSE06-D3(BJ)": {"highest_filled": -5.84, "lowest_empty": -1.27}}, "dipole_e_Å": -0.08}, {"state": "the arriving gas", "is": "a molecule of NH₃", "lengths_Å": {"N167–H168": 1.01}, "stiff_vibrations_per_cm": [1663, 1665, 3449, 3570, 3574], "bonded_neighbours_Å": {"N167": "H169 1.01, H168 1.01, H170 1.01", "H168": "N167 1.01"}, "bader_charges_e": {"N167": -1.23, "H168": 0.41}, "homo_lumo_gap_eV": {"r²SCAN+rVV10": 6.21, "HSE06-D3(BJ)": 6.75}}, {"state": "the path's start", "is": "a minimum", "energy_eV": -0.49, "lengths_Å": {"Zr159–N167": 4.15, "N167–H168": 1.03, "Zr159–Cl160": 2.59, "H168–Cl160": 4.38, "H168–N164": 2.19}, "stiff_vibrations_per_cm": [1519, 1649, 1680, 3278, 3468, 3488, 3549, 3567], "bonded_neighbours_Å": {"Zr159": "N164 2.11, N97 2.15, N161 2.16, N143 2.32, N133 2.58, N151 2.61, Cl160 2.59", "Cl160": "Zr159 2.59", "N164": "H166 1.01, H165 1.01, Zr159 2.11", "N167": "H170 1.02, H169 1.02, H168 1.03", "H168": "N167 1.03"}, "bader_charges_e": {"Zr159": 2.49, "Cl160": -0.76, "N164": -1.4, "N167": -1.29, "H168": 0.47, "sum over the atoms from the gas": -0.01}, "gap_eV": {"r²SCAN+rVV10": 3.9, "HSE06-D3(BJ)": 4.48}, "dipole_e_Å": 0.1}, {"state": "saddle 1", "is": "a saddle", "energy_eV": 0.27, "lengths_Å": {"Zr159–N167": 2.58, "N167–H168": 1.02, "Zr159–Cl160": 3.14, "H168–Cl160": 2.68, "H168–N164": 2.79}, "angles_deg": {"H168–N167–Zr159": 105, "Cl160–Zr159–N167": 61}, "stiff_vibrations_per_cm": [1542, 1614, 1633, 3420, 3437, 3524, 3549, 3552], "bonded_neighbours_Å": {"Zr159": "N164 2.14, N97 2.14, N161 2.19, N143 2.32, N133 2.54, N167 2.58, N151 2.65, Cl160 3.14", "Cl160": "Zr159 3.14", "N164": "H165 1.02, H166 1.02, Zr159 2.14", "N167": "H168 1.02, H169 1.02, H170 1.02, Zr159 2.58", "H168": "N167 1.02"}, "bader_charges_e": {"Zr159": 2.52, "Cl160": -0.81, "N164": -1.37, "N167": -1.26, "H168": 0.45}, "gap_eV": {"r²SCAN+rVV10": 3.29, "HSE06-D3(BJ)": 4.06}, "dipole_e_Å": 0.49}, {"state": "intermediate 1", "is": "a minimum", "energy_eV": -0.47, "lengths_Å": {"Zr159–N167": 2.4, "N167–H168": 1.04, "Zr159–Cl160": 4.71, "H168–Cl160": 2.22, "H168–N164": 3.32}, "stiff_vibrations_per_cm": [1556, 1643, 1661, 3107, 3468, 3473, 3540, 3566], "bonded_neighbours_Å": {"Zr159": "N164 2.12, N97 2.13, N161 2.15, N143 2.31, N167 2.40, N133 2.47, N151 2.62, Si86 2.93", "Cl160": "none", "N164": "H165 1.01, H166 1.02, Zr159 2.12", "N167": "H169 1.02, H170 1.02, H168 1.04, Zr159 2.40", "H168": "N167 1.04"}, "bader_charges_e": {"Zr159": 2.52, "Cl160": -0.81, "N164": -1.41, "N167": -1.35, "H168": 0.51}, "gap_eV": {"r²SCAN+rVV10": 3.68, "HSE06-D3(BJ)": 4.37}, "dipole_e_Å": 0.15}, {"state": "intermediate 2", "is": "a minimum", "energy_eV": -0.47, "lengths_Å": {"Zr159–N167": 2.41, "N167–H168": 1.02, "Zr159–Cl160": 4.72, "H168–Cl160": 3.69, "H168–N164": 2.53}}, {"state": "saddle 2", "is": "a saddle", "energy_eV": 0.21, "lengths_Å": {"Zr159–N167": 2.27, "N167–H168": 1.35, "Zr159–Cl160": 4.81, "H168–Cl160": 3.9, "H168–N164": 1.27}, "angles_deg": {"H168–N167–Zr159": 73, "Cl160–Zr159–N167": 42}, "imaginary_wavenumber_per_cm": 1137, "stiff_vibrations_per_cm": [1479, 1542, 1665, 1675, 3363, 3469, 3525, 3565], "bonded_neighbours_Å": {"Zr159": "N97 2.10, N161 2.12, N167 2.27, N164 2.32, N143 2.35, N133 2.48, N151 2.48, H168 2.28, Si86 2.91", "Cl160": "none", "N164": "H165 1.01, H166 1.01, H168 1.27, Zr159 2.32", "N167": "H170 1.01, H169 1.02, H168 1.35, Zr159 2.27", "H168": "N164 1.27, N167 1.35, Zr159 2.28"}, "bader_charges_e": {"Zr159": 2.53, "Cl160": -0.81, "N164": -1.39, "N167": -1.44, "H168": 0.5}, "gap_eV": {"r²SCAN+rVV10": 3.31, "HSE06-D3(BJ)": 4.3}, "dipole_e_Å": -0.03}, {"state": "the path's end", "is": "a minimum", "energy_eV": -0.2, "lengths_Å": {"Zr159–N167": 2.1, "N167–H168": 2.55, "Zr159–Cl160": 4.8, "H168–Cl160": 4.03, "H168–N164": 1.02}, "stiff_vibrations_per_cm": [1542, 1646, 1659, 3339, 3401, 3480, 3534, 3535], "bonded_neighbours_Å": {"Zr159": "N161 2.09, N167 2.10, N97 2.16, N143 2.40, N164 2.41, N133 2.49, N151 2.57, Si86 2.92", "Cl160": "none", "N164": "H166 1.02, H168 1.02, H165 1.02, Zr159 2.41", "N167": "H170 1.01, H169 1.02, Zr159 2.10", "H168": "N164 1.02"}, "bader_charges_e": {"Zr159": 2.51, "Cl160": -0.81, "N164": -1.32, "N167": -1.46, "H168": 0.47}, "gap_eV": {"r²SCAN+rVV10": 3.78, "HSE06-D3(BJ)": 4.5}, "dipole_e_Å": -0.01}, {"state": "the surface after the step", "is": "a minimum", "lengths_Å": {"Zr159–N167": 2.14}, "stiff_vibrations_per_cm": [1537, 1541, 3461, 3479, 3548, 3568], "bonded_neighbours_Å": {"Zr159": "N164 2.12, N161 2.12, N167 2.14, N97 2.21, N143 2.30, N133 2.45", "N164": "H166 1.01, H165 1.02, Zr159 2.12", "N167": "H169 1.01, H170 1.01, Zr159 2.14"}, "bader_charges_e": {"Zr159": 2.51, "N164": -1.41, "N167": -1.42}, "gap_eV": {"r²SCAN+rVV10": 3.61, "HSE06-D3(BJ)": 4.15}, "band_edges_from_the_vacuum_eV": {"r²SCAN+rVV10": {"highest_filled": -4.51, "lowest_empty": -0.91}, "HSE06-D3(BJ)": {"highest_filled": -5.11, "lowest_empty": -0.96}}, "dipole_e_Å": 0.52, "other_bonds_since_the_reactants": "N151–Zr159 parted"}, {"state": "the leaving gas", "is": "a molecule of HCl", "lengths_Å": {"H168–Cl160": 1.28}, "stiff_vibrations_per_cm": [2974], "bonded_neighbours_Å": {"Cl160": "H168 1.28", "H168": "Cl160 1.28"}, "bader_charges_e": {"Cl160": -0.3, "H168": 0.3}, "homo_lumo_gap_eV": {"r²SCAN+rVV10": 7.8, "HSE06-D3(BJ)": 8.31}}]}, "structures": {"about": "Positions in Å of the reacting groups and the atoms that hold them, with the vacuum along +z. The slab is periodic in its plane, so two bonded atoms may be printed a cell apart. The minima and saddles are r²SCAN+rVV10's.", "the path's start": "Si86 1.52 9.82 12.94; N97 -0.17 9.97 12.96; N133 1.78 9.13 14.51; N143 -2.36 8.94 14.34; N151 0.23 12.56 14.46; Zr159 -0.52 10.14 15.08; Cl160 1.00 11.00 17.00; N161 -2.15 11.43 15.65; N164 -0.62 8.47 16.36; H165 -0.93 7.54 16.09; H166 0.06 8.38 17.11; N167 -3.63 8.35 17.15; H168 -2.63 8.56 17.22; H169 -4.12 9.07 17.67; H170 -3.78 7.49 17.67", "saddle 1": "Si86 1.52 9.82 12.93; N97 -0.17 9.97 12.97; N133 1.80 9.12 14.49; N143 -2.37 8.93 14.38; N151 0.28 12.53 14.50; Zr159 -0.48 10.06 15.09; Cl160 1.95 11.18 16.75; N161 -2.15 11.45 15.40; N164 -0.33 8.10 15.92; H165 -1.11 7.63 16.39; H166 0.50 7.86 16.45; N167 -0.73 10.38 17.64; H168 0.03 9.85 18.06; H169 -0.58 11.34 17.93; H170 -1.61 10.06 18.05", "saddle 2": "Si86 1.53 9.81 12.93; N97 -0.16 10.03 12.93; N133 1.65 9.07 14.50; N143 -2.30 8.89 14.38; N151 0.23 12.55 14.47; Zr159 -0.48 10.23 15.00; Cl160 4.14 9.84 16.29; N161 -2.10 11.34 15.81; N164 -0.39 8.58 16.62; H165 0.16 7.73 16.51; H166 -1.16 8.38 17.26; N167 0.84 10.76 16.77; H168 0.33 9.55 17.02; H169 1.86 10.68 16.74; H170 0.59 11.45 17.47", "the path's end": "Si86 1.54 9.82 12.93; N97 -0.15 9.98 12.96; N133 1.76 9.06 14.47; N143 -2.30 8.86 14.38; N151 0.18 12.55 14.45; Zr159 -0.40 10.13 15.10; Cl160 4.24 9.84 16.30; N161 -2.00 10.98 16.16; N164 -0.25 8.02 16.26; H165 -0.08 7.17 15.72; H166 -0.99 7.84 16.93; N167 0.86 10.74 16.67; H168 0.59 8.21 16.81; H169 1.87 10.61 16.72; H170 0.52 11.00 17.59"}, "run_times": ["search for the lowest product with the learned potential PET-MAD and D3(BJ), 4 runs (164 to 170 atoms): 545 to 813 s each on 16 vCPUs (AMD EPYC).", "first guesses at the step's saddles with the learned potential PET-MAD and D3(BJ), 4 runs (164 to 170 atoms): 693 to 1,137 s each on 16 vCPUs (AMD EPYC).", "relaxations with a learned potential, and not DFT, 5 runs (162 to 170 atoms): 24 to 47 s each on one shared H100.", "checks of the proposed structures with the learned potential PET-MAD and D3(BJ), 5 runs (164 to 170 atoms): 43 to 548 s each on 8 vCPUs (AMD EPYC, Intel Xeon).", "r²SCAN+rVV10 relaxation in VASP, with the learned potential PET-MAD choosing the steps, 23 runs (159 to 170 atoms): 378 to 1,250 s each on 32 vCPUs (AMD EPYC, Intel Xeon).", "r²SCAN+rVV10 single point in VASP, after a rough start in RPBE, 29 runs (159 to 170 atoms): 250 to 1,191 s each on 32 vCPUs (AMD EPYC, Intel Xeon).", "r²SCAN+rVV10 relaxation of a molecule in VASP, with the learned potential PET-MAD choosing the steps, 3 runs (2 to 5 atoms): 39 to 318 s each on 8 vCPUs (AMD EPYC, Intel Xeon).", "r²SCAN+rVV10 single point of a molecule in VASP, after a rough start in RPBE, 3 runs (2 to 5 atoms): 120 to 165 s each on 8 vCPUs (AMD EPYC).", "search for the step's paths with the learned potential PET-MAD and D3(BJ) (170 atoms): 12,134 s on 16 vCPUs (Intel Xeon).", "searches for saddles and their ends with a learned potential, and not DFT, 3 runs (170 atoms): 18 to 307 s each on one shared H100.", "turning groups about their bonds, with no energies: 4 s on 4 vCPUs (AMD EPYC).", "r²SCAN+rVV10 search for saddles and their ends in VASP, with the learned potential PET-MAD choosing the steps (170 atoms): 11,148 s on 32 vCPUs (AMD EPYC).", "rev-vdW-DF2 single point in VASP, after a rough start in RPBE, 8 runs (166 to 170 atoms): 480 to 943 s each on 16 vCPUs (AMD EPYC, Intel Xeon).", "RPBE single point in VASP, after a rough start in RPBE, 8 runs (166 to 170 atoms): 370 to 692 s each on 16 vCPUs (AMD EPYC, Intel Xeon).", "HSE06-D3(BJ) single point in VASP, after a rough start in RPBE, 8 runs (166 to 170 atoms): 576 to 2,469 s each on 32 vCPUs (AMD EPYC, Intel Xeon).", "rev-vdW-DF2 single point of a molecule in VASP, after a rough start in RPBE, 2 runs (2 to 4 atoms): 31 to 33 s each on 8 vCPUs (AMD EPYC, Intel Xeon).", "RPBE single point of a molecule in VASP, after a rough start in RPBE, 2 runs (2 to 4 atoms): 15 to 18 s each on 8 vCPUs (AMD EPYC, Intel Xeon).", "HSE06-D3(BJ) single point of a molecule in VASP, after a rough start in RPBE, 2 runs (2 to 4 atoms): 25 to 26 s each on 8 vCPUs (AMD EPYC, Intel Xeon).", "r²SCAN+rVV10 force constants by finite differences in VASP, 7 runs (166 to 170 atoms): 3,610 to 5,778 s each on 32 vCPUs (AMD EPYC, Intel Xeon).", "r²SCAN+rVV10 force constants by finite differences in VASP, 2 runs (2 to 4 atoms): 281 to 578 s each on 8 vCPUs (AMD EPYC, Intel Xeon)."]}